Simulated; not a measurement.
{"subject": "A step of wet etching: the Si–O bond of Si(CH₃)₃–OSi(OH)₃, attacked in water by H₂F₃⁻, with 3 further water molecules", "context": "The cluster is a free molecule that stands for one site of a silylated oxide or low-k film, with no lattice to hold it. The etchant is met in concentrated HF. Clusters and etchants are crossed systematically, so this needn't be a workable etch, and one step's rate isn't a film's etch rate.", "cluster_smiles": "C[Si:1](C)(C)[O:2][Si](O)(O)O", "etchant_smiles": "[F-:3].F.F", "numbered_atoms": "1 is the centre, 2 leaves it, and 3 or an atom like it attacks. Protons on N, O, S and halogens are free to move, so the names are of the starting forms.", "total_charge": -1, "method": {"search": "A learned potential (OrbMol-v2), with a correction for the solvent that we fitted to DFT, searched at random for the complexes, intermediates and saddles, with protons passing directly or by way of the other molecules. It kept only paths on which the named etchant breaks the named bond, though a water may bind the centre too, and which leave the cluster's other bonds whole. So an attack by another of the molecules, on another bond or on a capping group may be faster. Most of that search ran on a quicker network that we taught to copy the potential, which then refined the lowest. All structures are closed shells, so no path by way of radicals, or of the solid's own electrons and holes, was searched.", "structures_and_vibrations": "B3LYP-D4 in PySCF, in a C-PCM continuum of water with SMD's radii (but at least 2 Å for metals), then converged the lowest candidates, followed each saddle downhill to both its ends by relaxations in short steps, and gave the vibrations, by differences of its forces. Its basis is def2-SVP on H to F, and def2-TZVP on heavier atoms without the main groups' f functions, with diffuse functions on N, chalcogens and halogens. Every structure, vibration and energy here is from DFT or beyond. ", "energies": "Final energies are single points by PySCF, in the def2-TZVPD basis with density fitting, in SMD's continuum of water at 25 °C, with SMD18's radii for Br and I and at least 2 Å for each metal. Elements past Kr have def2's scalar-relativistic core potentials, and there is no other relativity, no spin–orbit coupling and no counterpoise correction. The second continuum is C-PCM, with 1.2 times the van der Waals radii (1.32 Å for H, and at least 2.4 Å for metals) and no surface tensions. The values in a vacuum are on the same structures. There most ions with two or more negative charges don't bind their last electrons, which only the basis holds in. CCSD(T) is a composite estimate of its basis limit in a vacuum, with ωB97M-V's solvation energy added: Hartree–Fock in quadruple zeta, MP2's correlation extrapolated from triple and quadruple zeta (both by PySCF), and Psi4's DLPNO-CCSD(T) less its local MP2 in triple zeta, with its normal cut-offs, but for a tight one on pairs and looser ones on triples. The bases are jun-cc-pV(n+d)Z for H, B to F and Al to Cl, cc-pwCVnZ for the d block, and aug-cc-pwCVnZ less its highest diffuse shell for the heavier p block, with core potentials from Cu on. The d block's outer cores and the heavier p block's d shells are correlated, and other cores are frozen. On 14 small reactions of ours, the local approximation was 0.014 eV (0.6% of their mean size) from canonical CCSD(T) on average, and at most 0.04 eV (3%), and bound every complex a little too weakly.", "charges_and_bond_orders": "Charges, Wiberg's bond orders (both in intrinsic atomic orbitals) and frontier levels are ωB97M-V's in SMD. Atoms are numbered by their lines in that point's own structure, and angles are in degrees.", "free_energies": "A free energy adds to each method's energy the zero-point and thermal terms of a rigid rotor and harmonic oscillator, with Grimme's free-rotor entropy for soft modes, at 1 mol/L. Each state is the lowest arrangement that was found for it, with no symmetry number or entropy of conformers, so values are for one bond. Changes of conformer and of hydrogen bonds, the moves of protons away from an intermediate's centre or within the reactants' and products' complexes, and a metal's uptake of water are all taken to be fast.", "barriers_and_rates": "The barrier is the largest rise in free energy along the path, from the separate reactants, their complex, or any intermediate that is reached before that rise's top. B3LYP-D4, with estimated thermal terms, judges which minima off the path are so reached. But where such a minimum seemed deep enough to raise the barrier, and its way in lay within about 30 kJ/mol of that top, ωB97M-V at 25 °C settles it for all methods. Every method's barrier is along the path that is lowest by ωB97M-V, which needn't be its own lowest. Rates are Eyring's, with no tunnelling or recrossing. The continuum is that of pure water at 25 °C at every temperature, which is a rough stand-in for a hot or concentrated bath, and its own entropy is counted in the energy. Bringing molecules together costs a gas's entropy here, so a barrier from the separate reactants probably grows too fast with temperature, by roughly 15 kJ/mol in 100 K, and these rates give no reliable activation energy."}, "known_errors": "These calculations missed their check against measurements, in every method. On 31 measured rates of molecules in water, ωB97M-V's barriers are 13 kJ/mol (17%) off on average, which is over a hundredfold in rate. It orders 49 of 53 clearly different pairs of molecules' rates rightly, but its differences are about as far off as the measured ones are large. Against 19 etch rates of Si, Ge and their compounds, each taken as one site's barrier, it's 27 kJ/mol (30%) off, and orders only 16 of 21 clear pairs rightly, so it doesn't predict selectivities. Its 22 activation energies are 30 kJ/mol (51%) too low on average. No molecule tested an oxidation, fluoride's attack on Si, or any bond of Si or Ge but Si–O, and nothing tested HfO₂, ZrO₂, a low-k film or any III–V compound but AlN. For Si–O bonds, ωB97M-V's barriers are 13 kJ/mol (19%) too high on average for four methylsiloxanes with H₃O⁺ and OH⁻, but 30 (30%) too low against six etch rates of silica. In our own tests, three new searches in place of the one, with an earlier and less thorough way of following them up, moved 102 barriers by 4 kJ/mol (6%) on average, 13 of them by over 10, and by at most 26. Converging and vibrating the structures again in a triple-zeta basis on every atom moved 21 smaller cases' barriers by 1.2 kJ/mol (1.4%) on average, and by at most 4. The forces leave out the grid's response. Adding it, on a finer grid, moved 34 structures' free energies by 0.3 kJ/mol on average (0.4% of a typical barrier), and by at most 3.", "separate_reactants": {"about": "The zero of every level is the cluster alone at 1 mol/L, and the etchant together with its waters at 1 mol/L, each in the continuum.", "cluster": {"centre": "Si2", "centre's_charge": 1.6, "centre's_neighbours": [{"atoms": "Si2–O5", "group": "O(Si), which leaves", "length_ang": 1.676, "bond_order": 0.69, "charge": -1.01, "hydrogen_bonds_accepted": 0}, {"atoms": "Si2–C1", "group": "CH₃", "length_ang": 1.861, "bond_order": 0.84, "charge": -0.91, "angle_from_the_leaving_atom": 106}, {"atoms": "Si2–C3", "group": "CH₃", "length_ang": 1.864, "bond_order": 0.83, "charge": -0.92, "angle_from_the_leaving_atom": 108}, {"atoms": "Si2–C4", "group": "CH₃", "length_ang": 1.864, "bond_order": 0.83, "charge": -0.92, "angle_from_the_leaving_atom": 108}], "highest_filled_eV": -10.325, "lowest_empty_eV": 0.655, "imaginary_modes_counted_as_real_per_cm": ["32i"]}, "etchant_with_its_waters": {"molecules": "HF₂⁻ + HF + 3 H₂O", "highest_filled_eV": -11.493}}, "mechanism": "direct: no adduct of the new group was found to lie on the path", "lowest_path_found": [{"point": "the reactants' complex", "molecules": "Si₂C₃H₁₂O₄ + HF₂⁻ + HF + 3 H₂O", "free_energy_at_25_C_kJ_per_mol": {"ωB97M-V": 10.3, "PBE0-D3(BJ)": 8.3, "r²SCAN-D4": 0.6, "LC-ωPBE-D3(BJ)": 15.1, "ωB97M-V in C-PCM": 16.8}, "energy_without_thermal_terms_by_ωB97M-V_kJ_per_mol": -59.4, "centre": "Si2", "centre's_charge": 1.58, "centre's_neighbours": [{"atoms": "Si2–O5", "group": "O(Si), which leaves", "length_ang": 1.691, "bond_order": 0.67, "charge": -1.0, "hydrogen_bonds_accepted": 1}, {"atoms": "Si2–C1", "group": "CH₃", "length_ang": 1.863, "bond_order": 0.83, "charge": -0.91, "angle_from_the_leaving_atom": 108}, {"atoms": "Si2–C3", "group": "CH₃", "length_ang": 1.863, "bond_order": 0.83, "charge": -0.91, "angle_from_the_leaving_atom": 108}, {"atoms": "Si2–C4", "group": "CH₃", "length_ang": 1.86, "bond_order": 0.85, "charge": -0.91, "angle_from_the_leaving_atom": 107}]}, {"point": "saddle 1", "what": "Between the two ends of its descents, Si2–F11 forms, Si2–O5 breaks, H28 moves from F10 to O5 and H29 moves from F11 to F12.", "unstable_mode_per_cm": "257i", "that_mode_mostly_changes": ["F10–H28", "O5–H28", "Si2–F11"], "free_energy_at_25_C_kJ_per_mol": {"ωB97M-V": 75.7, "PBE0-D3(BJ)": 88.0, "r²SCAN-D4": 73.5, "LC-ωPBE-D3(BJ)": 87.6, "ωB97M-V in C-PCM": 86.5}, "energy_without_thermal_terms_by_ωB97M-V_kJ_per_mol": 7.5, "centre": "Si2", "centre's_charge": 1.52, "centre's_neighbours": [{"atoms": "Si2–O5", "group": "OH(Si), which leaves", "length_ang": 1.881, "bond_order": 0.44, "charge": -0.91, "hydrogen_bonds_accepted": 0}, {"atoms": "Si2–C1", "group": "CH₃", "length_ang": 1.865, "bond_order": 0.86, "charge": -0.89, "angle_from_the_leaving_atom": 96}, {"atoms": "Si2–C3", "group": "CH₃", "length_ang": 1.877, "bond_order": 0.85, "charge": -0.88, "angle_from_the_leaving_atom": 92}, {"atoms": "Si2–C4", "group": "CH₃", "length_ang": 1.875, "bond_order": 0.86, "charge": -0.87, "angle_from_the_leaving_atom": 95}, {"atoms": "Si2–F11", "group": "F", "length_ang": 2.151, "bond_order": 0.22, "charge": -0.62, "hydrogen_bonds_accepted": 1, "angle_from_the_leaving_atom": 174}], "other_changing_bonds": [{"atoms": "O5–H28", "length_ang": 1.166, "bond_order": 0.46}, {"atoms": "F10–H28", "length_ang": 1.191, "bond_order": 0.36}, {"atoms": "F11–H29", "length_ang": 1.262, "bond_order": 0.31}, {"atoms": "F12–H29", "length_ang": 1.054, "bond_order": 0.5}]}, {"point": "the products' complex", "molecules": "SiC₃H₉F + SiH₄O₄ + HF₂⁻ + 3 H₂O", "free_energy_at_25_C_kJ_per_mol": {"ωB97M-V": 4.0, "PBE0-D3(BJ)": 9.7, "r²SCAN-D4": 0.8, "LC-ωPBE-D3(BJ)": 15.7, "ωB97M-V in C-PCM": 16.5}, "energy_without_thermal_terms_by_ωB97M-V_kJ_per_mol": -63.8, "centre": "Si2", "centre's_charge": 1.65, "centre's_neighbours": [{"atoms": "Si2–O5", "group": "OH(Si), which leaves", "length_ang": 5.403, "bond_order": 0, "charge": -0.95, "hydrogen_bonds_accepted": 0}, {"atoms": "Si2–C1", "group": "CH₃", "length_ang": 1.857, "bond_order": 0.84, "charge": -0.92}, {"atoms": "Si2–C3", "group": "CH₃", "length_ang": 1.855, "bond_order": 0.84, "charge": -0.92}, {"atoms": "Si2–C4", "group": "CH₃", "length_ang": 1.855, "bond_order": 0.84, "charge": -0.92}, {"atoms": "Si2–F10", "group": "F", "length_ang": 1.665, "bond_order": 0.58, "charge": -0.58, "hydrogen_bonds_accepted": 1}]}], "barrier": {"at_25_C_kJ_per_mol": {"ωB97M-V": 75.7, "PBE0-D3(BJ)": 88.0, "r²SCAN-D4": 73.5, "LC-ωPBE-D3(BJ)": 87.6, "ωB97M-V in C-PCM": 86.5}, "range_over_the_methods_kJ_per_mol": 14.5, "that_range_as_percent_of_ωB97M-V's_barrier": 19, "by_ωB97M-V_it_runs": "from the separate reactants to saddle 1", "its_parts_by_ωB97M-V_kJ_per_mol": {"energy_in_a_vacuum": -43.1, "the_continuum": 50.6, "zero_point_energy": 8.5, "thermal_enthalpy": -1.5, "minus_T_times_entropy": 61.2}, "the_same_rise_by_the_structures'_B3LYP-D4_kJ_per_mol": 91.2}, "rates": [{"celsius": 25, "barrier_by_ωB97M-V_kJ_per_mol": 75.7, "log10_of_the_rate_per_second_with_1_mol_per_L_of_etchant": {"ωB97M-V": -0.5, "PBE0-D3(BJ)": -2.6, "r²SCAN-D4": -0.1, "LC-ωPBE-D3(BJ)": -2.6, "ωB97M-V in C-PCM": -2.4}, "log10_of_the_dilute_rate_constant_from_the_separate_reactants_by_ωB97M-V_L_per_mol_s": -0.5}, {"celsius": 80, "barrier_by_ωB97M-V_kJ_per_mol": 86.8, "log10_of_the_rate_per_second_with_1_mol_per_L_of_etchant": {"ωB97M-V": 0.0, "PBE0-D3(BJ)": -1.8, "r²SCAN-D4": 0.3, "LC-ωPBE-D3(BJ)": -1.7, "ωB97M-V in C-PCM": -1.6}}], "another_path": {"mechanism": "associative: the centre takes a new group, and the bond breaks afterwards", "points": ["the reactants' complex", {"point": "saddle 2", "what": "Between the two ends of its descents, Si2–F11 forms, H33 moves from O14 to F10, H34 moves from O15 to F12 and H35 moves from F11 to O15.", "unstable_mode_per_cm": "115i", "that_mode_mostly_changes": ["Si2–F11"], "free_energy_at_25_C_kJ_per_mol": {"ωB97M-V": 83.9, "PBE0-D3(BJ)": 93.8, "r²SCAN-D4": 81.4, "LC-ωPBE-D3(BJ)": 94.0, "ωB97M-V in C-PCM": 94.8}, "energy_without_thermal_terms_by_ωB97M-V_kJ_per_mol": 15.7, "centre": "Si2", "centre's_charge": 1.53, "centre's_neighbours": [{"atoms": "Si2–O5", "group": "O(Si), which leaves", "length_ang": 1.803, "bond_order": 0.51, "charge": -1.02, "hydrogen_bonds_accepted": 1}, {"atoms": "Si2–C1", "group": "CH₃", "length_ang": 1.883, "bond_order": 0.84, "charge": -0.88, "angle_from_the_leaving_atom": 92}, {"atoms": "Si2–C3", "group": "CH₃", "length_ang": 1.885, "bond_order": 0.84, "charge": -0.87, "angle_from_the_leaving_atom": 94}, {"atoms": "Si2–C4", "group": "CH₃", "length_ang": 1.874, "bond_order": 0.84, "charge": -0.89, "angle_from_the_leaving_atom": 100}, {"atoms": "Si2–F11", "group": "F", "length_ang": 2.157, "bond_order": 0.22, "charge": -0.7, "hydrogen_bonds_accepted": 1, "angle_from_the_leaving_atom": 170}], "other_changing_bonds": [{"atoms": "F10–H33", "length_ang": 1.044, "bond_order": 0.51}, {"atoms": "F11–H35", "length_ang": 1.463, "bond_order": 0.19}, {"atoms": "F12–H34", "length_ang": 1.051, "bond_order": 0.51}, {"atoms": "O14–H33", "length_ang": 1.346, "bond_order": 0.31}, {"atoms": "O15–H34", "length_ang": 1.343, "bond_order": 0.32}, {"atoms": "O15–H35", "length_ang": 1.03, "bond_order": 0.66}], "other_imaginary_modes_counted_as_real_per_cm": ["67i"]}, {"point": "intermediate 1", "what": "an adduct", "molecules": "Si₂C₃H₁₂O₄F⁻ + 2 HF + 3 H₂O", "free_energy_at_25_C_kJ_per_mol": {"ωB97M-V": 78.0, "PBE0-D3(BJ)": 86.1, "r²SCAN-D4": 74.8, "LC-ωPBE-D3(BJ)": 88.0, "ωB97M-V in C-PCM": 91.8}, "energy_without_thermal_terms_by_ωB97M-V_kJ_per_mol": 8.3, "centre": "Si2", "centre's_charge": 1.55, "centre's_neighbours": [{"atoms": "Si2–O5", "group": "O(Si), which leaves", "length_ang": 1.899, "bond_order": 0.42, "charge": -1.02, "hydrogen_bonds_accepted": 1}, {"atoms": "Si2–C1", "group": "CH₃", "length_ang": 1.887, "bond_order": 0.83, "charge": -0.88, "angle_from_the_leaving_atom": 93}, {"atoms": "Si2–C3", "group": "CH₃", "length_ang": 1.886, "bond_order": 0.83, "charge": -0.88, "angle_from_the_leaving_atom": 91}, {"atoms": "Si2–C4", "group": "CH₃", "length_ang": 1.891, "bond_order": 0.82, "charge": -0.88, "angle_from_the_leaving_atom": 92}, {"atoms": "Si2–F11", "group": "F", "length_ang": 1.903, "bond_order": 0.34, "charge": -0.66, "hydrogen_bonds_accepted": 1, "angle_from_the_leaving_atom": 178}]}, {"point": "saddle 3", "what": "Between the two ends of its descents, Si2–O5 breaks, H32 moves from O14 to O5 and H33 moves from F10 to O14.", "unstable_mode_per_cm": "405i", "that_mode_mostly_changes": ["O5–H32", "O14–H32"], "free_energy_at_25_C_kJ_per_mol": {"ωB97M-V": 86.7, "PBE0-D3(BJ)": 91.6, "r²SCAN-D4": 78.4, "LC-ωPBE-D3(BJ)": 94.2, "ωB97M-V in C-PCM": 102.5}, "energy_without_thermal_terms_by_ωB97M-V_kJ_per_mol": 19.6, "centre": "Si2", "centre's_charge": 1.56, "centre's_neighbours": [{"atoms": "Si2–O5", "group": "O(Si), which leaves", "length_ang": 2.139, "bond_order": 0.28, "charge": -0.98, "hydrogen_bonds_accepted": 1}, {"atoms": "Si2–C1", "group": "CH₃", "length_ang": 1.879, "bond_order": 0.84, "charge": -0.89, "angle_from_the_leaving_atom": 88}, {"atoms": "Si2–C3", "group": "CH₃", "length_ang": 1.878, "bond_order": 0.84, "charge": -0.89, "angle_from_the_leaving_atom": 86}, {"atoms": "Si2–C4", "group": "CH₃", "length_ang": 1.883, "bond_order": 0.84, "charge": -0.88, "angle_from_the_leaving_atom": 87}, {"atoms": "Si2–F11", "group": "F", "length_ang": 1.791, "bond_order": 0.43, "charge": -0.63, "hydrogen_bonds_accepted": 1, "angle_from_the_leaving_atom": 178}], "other_changing_bonds": [{"atoms": "O5–H32", "length_ang": 1.311, "bond_order": 0.33}, {"atoms": "F10–H33", "length_ang": 1.335, "bond_order": 0.26}, {"atoms": "O14–H32", "length_ang": 1.129, "bond_order": 0.51}, {"atoms": "O14–H33", "length_ang": 1.07, "bond_order": 0.58}]}, "the products' complex"], "barrier_at_25_C_kJ_per_mol": {"ωB97M-V": 86.7, "PBE0-D3(BJ)": 93.8, "r²SCAN-D4": 81.4, "LC-ωPBE-D3(BJ)": 94.2, "ωB97M-V in C-PCM": 102.5}}, "net_reaction": {"about": "That bond's reaction with the neutral reagent, between separate molecules in the continuum with no explicit water, each at 1 mol/L but for water, which is pure. Against eight measured equilibria, ωB97M-V's net reactions are 28 kJ/mol (109%) too favourable for the four in which HF replaces a borate's OH, and 6 (47%) off on average for the rest. Against the NBS tables (Wagman et al., J. Phys. Chem. Ref. Data 11, Suppl. 2, 1982), ωB97M-V in SMD hydrates a lone HF 14 kJ/mol (43%) too weakly, and a water 4 kJ/mol (16%) too strongly, which by itself makes the side with HF too high.", "smiles": "C[Si](C)(C)O[Si](O)(O)O + F >> C[Si](C)(C)F + O[Si](O)(O)O", "free_energy_at_25_C_kJ_per_mol": {"ωB97M-V": -38.7, "PBE0-D3(BJ)": -36.5, "r²SCAN-D4": -41.7, "LC-ωPBE-D3(BJ)": -35.2, "CCSD(T)": -36.7, "ωB97M-V in C-PCM": -35.7}, "energy_without_thermal_terms_by_ωB97M-V_kJ_per_mol": -29.1}, "starts_in_the_search": 8958, "series": ["Si–OSi(OH)₃, with OH or CH₃ on the centre, in which what changes is the number of CH₃ groups on the centre", "Si(CH₃)₃–OSi(OH)₃ with each etchant"], "structures_ang": {"the separate cluster": ["C 0.528 1.488 2.069", "Si 0.647 0.422 0.548", "C 1.447 1.340 -0.864", "C 1.530 -1.180 0.903", "O -0.928 0.057 0.106", "Si -1.859 -0.747 -0.932", "O -2.754 -1.910 -0.203", "O -0.844 -1.360 -2.069", "O -3.027 0.198 -1.583", "H 0.018 0.955 2.888", "H -0.031 2.415 1.860", "H 1.535 1.771 2.421", "H 0.890 2.262 -1.099", "H 1.481 0.718 -1.773", "H 2.481 1.623 -0.605", "H 1.024 -1.739 1.708", "H 1.561 -1.822 0.007", "H 2.569 -0.990 1.221", "H -2.290 -2.606 0.285", "H -1.220 -1.874 -2.798", "H -2.757 0.979 -2.088"], "the reactants' complex": ["C -2.209 -2.442 -0.225", "Si -1.601 -1.383 1.183", "C -3.016 -0.664 2.158", "C -0.423 -2.319 2.277", "O -0.727 -0.093 0.528", "Si -0.936 0.972 -0.702", "O -0.141 2.313 -0.232", "O -0.423 0.397 -2.132", "O -2.540 1.226 -0.959", "F 3.339 2.219 -1.675", "F 2.728 -1.785 -0.321", "F 3.303 2.031 0.615", "O 1.953 -0.165 1.269", "O 2.170 -0.076 -2.453", "O 1.191 3.734 -2.071", "H -1.366 -2.810 -0.832", "H -2.888 -1.877 -0.885", "H -2.760 -3.315 0.162", "H -3.681 -0.071 1.509", "H -3.616 -1.466 2.619", "H -2.646 -0.008 2.963", "H -0.028 -1.680 3.082", "H -0.945 -3.171 2.743", "H 0.429 -2.715 1.701", "H 0.288 2.876 -0.933", "H 0.553 0.215 -2.254", "H -3.073 1.568 -0.226", "H 2.400 0.690 1.053", "H 3.331 2.127 -0.457", "H 2.399 -1.098 0.383", "H 0.995 -0.044 1.076", "H 2.642 0.751 -2.197", "H 2.421 -0.732 -1.772", "H 2.026 3.205 -2.025", "H 0.851 3.595 -2.968"], "saddle 1": ["C -0.313 1.398 -2.365", "Si 0.687 0.388 -1.159", "C 1.390 1.323 0.309", "C 1.196 -1.310 -1.772", "O -0.775 -0.240 -0.156", "Si -0.739 -1.213 1.204", "O 0.593 -2.124 1.268", "O -1.971 -2.278 1.117", "O -0.846 -0.247 2.516", "F -2.818 0.920 -0.304", "F 2.501 0.987 -2.147", "F 4.205 0.040 -0.898", "O -2.241 2.047 2.088", "O 3.210 -1.427 1.260", "O -4.353 -0.996 0.808", "H 0.318 1.781 -3.180", "H -0.787 2.255 -1.861", "H -1.115 0.785 -2.806", "H 1.805 0.648 1.072", "H 2.173 2.037 0.025", "H 0.565 1.879 0.783", "H 2.061 -1.710 -1.225", "H 1.477 -1.241 -2.833", "H 0.370 -2.029 -1.677", "H 1.526 -1.784 1.265", "H -2.886 -1.899 1.059", "H -1.318 0.622 2.423", "H -1.775 0.346 -0.282", "H 3.446 0.481 -1.481", "H -1.654 2.809 1.966", "H -2.540 1.809 1.181", "H 3.555 -0.931 0.486", "H 3.724 -2.248 1.280", "H -4.728 -0.677 1.643", "H -3.944 -0.204 0.390"], "the products' complex": ["C -3.616 -0.933 2.098", "Si -2.024 -0.961 1.143", "C -1.084 -2.545 1.373", "C -0.992 0.554 1.427", "O 0.530 0.010 -3.518", "Si 1.762 -0.291 -2.489", "O 2.640 1.020 -2.074", "O 2.868 -1.207 -3.293", "O 1.123 -1.036 -1.185", "F -2.462 -0.915 -0.462", "F 1.531 2.797 -0.520", "F -0.677 3.186 -1.077", "O 2.360 1.726 1.766", "O -1.684 1.017 -2.382", "O 2.410 -0.933 1.165", "H -4.242 -1.808 1.857", "H -3.403 -0.954 3.180", "H -4.193 -0.019 1.883", "H -0.749 -2.629 2.420", "H -0.195 -2.579 0.726", "H -1.718 -3.417 1.146", "H -1.587 1.470 1.285", "H -0.601 0.556 2.458", "H -0.136 0.584 0.738", "H 2.221 1.704 -1.489", "H 2.562 -2.034 -3.693", "H 1.624 -1.019 -0.325", "H 0.328 3.011 -0.814", "H -1.367 1.798 -1.877", "H 3.236 2.102 1.940", "H 2.050 2.169 0.937", "H -0.311 0.369 -3.119", "H -1.984 0.381 -1.707", "H 3.337 -1.203 1.077", "H 2.444 0.030 1.404"], "saddle 2": ["C -1.399 1.979 0.235", "Si -1.202 0.121 0.467", "C -0.742 -1.140 -0.856", "C -1.998 -0.589 2.008", "O 0.491 0.303 1.057", "Si 1.516 -0.392 2.084", "O 1.028 -0.202 3.647", "O 1.704 -2.004 1.926", "O 3.017 0.258 1.851", "F 3.212 -0.491 -1.838", "F -3.107 0.062 -0.544", "F -0.247 1.565 -3.088", "O 2.798 -2.784 -0.419", "O 1.727 1.267 -1.192", "O -2.546 0.966 -2.798", "H -0.909 2.497 1.076", "H -0.906 2.321 -0.687", "H -2.451 2.292 0.191", "H -1.590 -1.783 -1.128", "H -0.388 -0.645 -1.773", "H 0.080 -1.774 -0.491", "H -1.867 0.104 2.857", "H -3.072 -0.777 1.877", "H -1.514 -1.540 2.286", "H 0.387 0.499 3.830", "H 2.099 -2.323 1.072", "H 3.082 1.218 1.747", "H 2.162 -3.314 -0.923", "H 1.012 1.379 -1.859", "H -3.097 1.751 -2.939", "H 2.934 -1.973 -0.958", "H 1.283 0.970 -0.353", "H 2.554 0.274 -1.568", "H -1.253 1.304 -2.932", "H -2.796 0.601 -1.868"], "intermediate 1": ["C -1.177 -0.245 2.643", "Si -0.817 0.032 0.812", "C -0.760 1.808 0.182", "C -0.708 -1.442 -0.368", "O 1.062 0.026 1.094", "Si 2.056 -0.821 2.028", "O 3.621 -0.652 1.563", "O 2.144 -0.341 3.601", "O 1.617 -2.418 2.080", "F 4.121 -0.534 -1.134", "F -2.686 0.025 0.453", "F 0.564 0.185 -3.283", "O -3.472 0.530 -1.965", "O 2.160 0.800 -1.200", "O -1.505 1.365 -3.513", "H -0.807 -1.231 2.969", "H -0.658 0.514 3.252", "H -2.250 -0.197 2.876", "H -0.721 1.822 -0.920", "H -1.667 2.357 0.479", "H 0.119 2.355 0.554", "H -1.255 -1.239 -1.302", "H 0.323 -1.724 -0.629", "H -1.193 -2.317 0.099", "H 3.848 -0.686 0.611", "H 1.336 -0.407 4.130", "H 1.192 -2.784 1.291", "H -3.176 0.311 -1.038", "H 1.549 0.559 -1.934", "H -2.235 1.032 -2.904", "H -3.862 -0.286 -2.312", "H 1.701 0.547 -0.343", "H 3.247 0.063 -1.231", "H -0.339 0.697 -3.359", "H -1.375 2.298 -3.283"], "saddle 3": ["C -1.127 -0.165 2.619", "Si -0.971 0.047 0.758", "C -0.764 1.795 0.103", "C -0.740 -1.445 -0.366", "O 1.152 0.051 1.014", "Si 2.093 -0.861 1.957", "O 3.654 -0.822 1.478", "O 2.196 -0.373 3.528", "O 1.515 -2.413 2.034", "F 4.139 -0.552 -1.034", "F -2.742 0.020 0.489", "F 0.606 0.264 -3.172", "O -3.535 0.443 -2.018", "O 2.175 0.825 -1.061", "O -1.496 1.380 -3.439", "H -0.770 -1.157 2.939", "H -0.531 0.593 3.150", "H -2.174 -0.068 2.943", "H -0.342 1.785 -0.913", "H -1.732 2.317 0.058", "H -0.081 2.377 0.739", "H -1.408 -1.376 -1.239", "H 0.289 -1.576 -0.726", "H -1.027 -2.357 0.187", "H 3.878 -0.762 0.504", "H 1.394 -0.436 4.067", "H 1.108 -2.769 1.231", "H -3.276 0.255 -1.084", "H 1.584 0.608 -1.820", "H -2.242 1.010 -2.879", "H -3.841 -0.406 -2.372", "H 1.676 0.487 -0.106", "H 3.058 0.225 -1.135", "H -0.310 0.745 -3.258", "H -1.408 2.311 -3.177"]}, "run_times": ["search by a learned potential (OrbMol-v2) plus a model of solvation (35 atoms): 832 s on 32 vCPUs (AMD EPYC).", "convergence of saddles, with the descents to their ends, by B3LYP-D4 in C-PCM water, in PySCF, 3 runs (35 atoms): 1,126 to 1,851 s each on 16 vCPUs (AMD EPYC).", "relaxation of the lowest candidates by B3LYP-D4 in C-PCM water, in PySCF, 3 runs (35 atoms): 562 to 646 s each on 16 vCPUs (AMD EPYC).", "vibrations by B3LYP-D4 in C-PCM water, in PySCF, 6 runs (35 atoms): 919 to 1,639 s each on 32 vCPUs (AMD EPYC, Intel Xeon).", "search by a learned potential (OrbMol-v2) plus a model of solvation, 3 runs (14 to 21 atoms): 19 to 416 s each on 16 vCPUs (AMD EPYC, Intel Xeon).", "relaxation of the lowest candidates by B3LYP-D4 in C-PCM water, in PySCF (21 atoms): 327 s on 8 vCPUs (AMD EPYC).", "vibrations by B3LYP-D4 in C-PCM water, in PySCF (21 atoms): 338 s on 16 vCPUs (AMD EPYC).", "relaxation of the lowest candidates by B3LYP-D4 in C-PCM water, in PySCF, 4 runs (2 to 14 atoms): 12 to 109 s each on 4 vCPUs (AMD EPYC).", "vibrations by B3LYP-D4 in C-PCM water, in PySCF, 4 runs (2 to 14 atoms): 7 to 202 s each on 4 vCPUs (AMD EPYC).", "search by a learned potential (OrbMol-v2) plus a model of solvation, 2 runs (2 to 9 atoms): 11 to 208 s each on 4 vCPUs (AMD EPYC).", "def2-TZVPD single points in PySCF, in four functionals in SMD water, and in ωB97M-V also in C-PCM and a vacuum, 6 runs (35 atoms): 948 to 1,326 s each on 8 vCPUs (AMD EPYC, Intel Xeon).", "def2-TZVPD single points in PySCF, in four functionals in SMD water, and in ωB97M-V also in C-PCM and a vacuum, 5 runs (2 to 21 atoms): 11 to 441 s each on 4 vCPUs (AMD EPYC, Intel Xeon)."]}